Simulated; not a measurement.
{"property": "energy of a planar fault", "host": "AlAs", "host_structure": "zinc-blende", "fault": "intrinsic stacking fault on (1 1 1)", "condition": "+2% of biaxial strain", "series": ["The intrinsic stacking fault on (1 1 1) in zinc-blende AlAs, by biaxial strain"], "definition": "The energy is the excess over the perfect crystal, for each unit of the fault's area. The strain lies in the fault's plane, and the crystal is free along the normal.", "method": "r²SCAN, with plane waves and PAW, in a periodic cell of 28 atoms with no vacuum, and one fault in its 46 Å. The stacking defines the structure, so none was searched for. The atoms and the cell relaxed along the normal, keeping the threefold symmetry. The plane waves faded out smoothly about a cutoff of 390 eV, with Gaussian smearing of 0.01 eV, and energies are taken to zero width. It was relaxed on 7×7×1 k-points, and its energy is on 11×11×1. The DFT code's search for lower electronic states ran on each final structure, and included magnetic ones. HSE06, PBEsol and LDA repeated it as single points on r²SCAN's structures, at 300, 300 and 300 eV. The structures were scaled by 0.999 for PBEsol and 0.991 for LDA, which brings the pure host to that functional's own volume. HSE06 took the coarser mesh, and its energies add r²SCAN's change from that to the finer one. TASK gave band edges alone. There is no spin–orbit coupling, and no vibration or temperature. Neighbours are listed out to 3.00 Å, or to 1.22 times the nearest one's distance if that is more.", "known_errors": "Against measured intrinsic, I2 and single Shockley faults in 20 semiconductors, the median error was 10% (6 mJ/m²) in r²SCAN, 11% in HSE06, 18% in PBEsol and 29% in LDA. r²SCAN missed by a factor of 1.7 to 4.6 in ZnO, where it was low, and in GaN, InN, BeO, ZnS and ZnSe, where it was high. Other stackings' energies weren't checked. Cells half as long again moved 14 faults' energies by 1.2 mJ/m² (0.5%) on average, and at most by 9 (2.5%). The effect of strain or of carriers hasn't been checked against measurements.", "fault_energy_mJ_per_m2": {"r2SCAN": 37.3, "HSE06": 32.2, "PBEsol": 27.9, "LDA": 30.1}, "agreement": "The methods agree on the sign. They span 9.4, or 29% of their mean size.", "band_edges": {"about": "These are one-electron levels of the repeated cell, with no exciton. Each shift is from the perfect crystal's edge, aligned by the atoms' potentials midway between faults, and a narrowing over the gap means that the bands overlap. r²SCAN looked for the edges at the crystal's valleys and along lines of the plane's zone, and the other functionals took its best k-points, which are in the cell's first two reciprocal vectors. A share is a level's within 4 Å of a fault's middle, where 21% of the atoms lie. A level that the fault binds weakly or repels depends on the faults' spacing, and on the field that their steps of potential leave between them. A shift away from the gap comes from the repetition, and a lone fault has none. Against 12 measured falls of an exciton's energy at stacking faults, HSE06's narrowing had a median error of 23% (0.03 eV). It was within 15% for six of seven faults in 4H-SiC and 78% too large for the (4,1) fault, and 31 to 52% too small in GaN, ZnO and GaAs. Other boundaries' levels weren't checked. Cells half as long again moved five narrowings by 0.02 eV (14%) on average, and more than doubled 3C-SiC's, which is polar.", "HSE06": {"perfect_gap_eV": 1.967, "narrowing_eV": -0.028, "last_filled_level": {"shift_eV": -0.002, "share_near_a_fault": 0.21, "k_in_the_plane": [0.0, 0.0]}, "first_empty_level": {"shift_eV": 0.026, "share_near_a_fault": 0.07, "k_in_the_plane": [0.5, 0.5]}}, "r2SCAN": {"perfect_gap_eV": 1.684, "narrowing_eV": -0.028, "last_filled_level": {"shift_eV": -0.002, "share_near_a_fault": 0.21, "k_in_the_plane": [0.0, 0.0]}, "first_empty_level": {"shift_eV": 0.026, "share_near_a_fault": 0.07, "k_in_the_plane": [0.5, 0.5]}}, "TASK": {"perfect_gap_eV": 2.339, "narrowing_eV": -0.031, "last_filled_level": {"shift_eV": -0.001, "share_near_a_fault": 0.21, "k_in_the_plane": [0.0, 0.0]}, "first_empty_level": {"shift_eV": 0.03, "share_near_a_fault": 0.05, "k_in_the_plane": [0.5, 0.5]}}, "agreement_on_the_narrowing": "The methods agree on the sign. They span 0.003, or 10% of their mean size."}, "rise_in_an_electron's_potential_energy_across_the_fault_towards_the_cation_face_eV": {"r2SCAN": 0.066, "HSE06": 0.069, "PBEsol": 0.064, "LDA": 0.062}, "at_the_fault_r2SCAN": {"energy_for_each_cell_of_the_plane_meV": 33.9, "area_of_that_cell_ang2": 14.53, "on_the_coarser_mesh_mJ_per_m2": 37.5, "expansion_along_the_normal_ang": 0.032, "layers_by_cubic_or_hexagonal_stacking": "cccccchhcccccc", "nearest_inequivalent_atoms": [{"element": "As", "height_ang": -3.66, "stacking": "cubic", "neighbours_ang": "1 Al at 2.462, 3 Al at 2.495", "bader_charge_e": -2.08}, {"element": "Al", "height_ang": -2.87, "stacking": "hexagonal", "neighbours_ang": "1 As at 2.471, 3 As at 2.495", "bader_charge_e": 2.08}, {"element": "As", "height_ang": -0.4, "stacking": "hexagonal", "neighbours_ang": "1 Al at 2.471, 3 Al at 2.494", "bader_charge_e": -2.09}, {"element": "Al", "height_ang": 0.4, "stacking": "hexagonal", "neighbours_ang": "1 As at 2.471, 3 As at 2.494", "bader_charge_e": 2.08}, {"element": "As", "height_ang": 2.87, "stacking": "hexagonal", "neighbours_ang": "1 Al at 2.471, 3 Al at 2.492", "bader_charge_e": -2.08}, {"element": "Al", "height_ang": 3.65, "stacking": "cubic", "neighbours_ang": "1 As at 2.462, 3 As at 2.492", "bader_charge_e": 2.09}]}, "perfect_crystal_r2SCAN": {"space_group": "F-43m (216)", "unstrained_cell_to_which_the_indices_refer": {"a_ang": 5.679, "b_ang": 5.679, "c_ang": 5.679, "alpha": 90.0, "beta": 90.0, "gamma": 90.0}, "bulk_modulus_at_fixed_shape_and_sites_GPa": 76, "unstrained_gap_eV": 1.81, "stress_xx_yy_zz_GPa_tension_positive": [3.2, 3.2, 0.0], "atoms": [{"element": "As", "neighbours_ang": "1 Al at 2.462, 3 Al at 2.492", "bader_charge_e": -2.08}, {"element": "Al", "neighbours_ang": "1 As at 2.462, 3 As at 2.492", "bader_charge_e": 2.08}]}, "structure_r2SCAN": {"space_group": "P3m1 (156)", "cell_ang": [[4.096, 0.0, 0.0], [2.048, 3.547, 0.0], [0.0, 0.0, 45.503]], "atoms_ang": ["Al 0.000 0.000 -0.017", "As 0.000 0.000 2.446", "Al 4.096 2.365 3.231", "As 4.096 2.365 5.693", "Al 2.048 1.182 6.479", "As 2.048 1.182 8.941", "Al 0.000 0.000 9.727", "As 0.000 0.000 12.189", "Al 4.096 2.365 12.975", "As 4.096 2.365 15.437", "Al 2.048 1.182 16.223", "As 2.048 1.182 18.684", "Al 0.000 0.000 19.479", "As 0.000 0.000 21.949", "Al 2.048 1.182 22.743", "As 2.048 1.182 25.214", "Al 0.000 0.000 25.999", "As 0.000 0.000 28.461", "Al 4.096 2.365 29.247", "As 4.096 2.365 31.709", "Al 2.048 1.182 32.495", "As 2.048 1.182 34.957", "Al 0.000 0.000 35.743", "As 0.000 0.000 38.205", "Al 4.096 2.365 38.990", "As 4.096 2.365 41.453", "Al 2.048 1.182 42.238", "As 2.048 1.182 44.701"]}, "run_times": ["r²SCAN relaxation of the perfect crystal, in the DFT code (2 atoms): 7 s on 8 vCPUs (AMD EPYC).", "r²SCAN relaxation of a fault, with single points of it and of the perfect crystal, in the DFT code (28 atoms): 182 s on 16 vCPUs (Intel Xeon 6975P-C).", "HSE06 single points on r²SCAN's structures, in the DFT code (28 atoms): 462 s on 16 vCPUs (AMD EPYC).", "PBEsol search for the perfect crystal's volume, in the DFT code (2 atoms): 4 s on 8 vCPUs (AMD EPYC).", "PBEsol single points on r²SCAN's structures, in the DFT code (28 atoms): 48 s on 16 vCPUs (Intel Xeon 6975P-C).", "LDA search for the perfect crystal's volume, in the DFT code (2 atoms): 10 s on 8 vCPUs (Intel Xeon).", "LDA single points on r²SCAN's structures, in the DFT code (28 atoms): 69 s on 16 vCPUs (Intel Xeon).", "TASK single points on r²SCAN's structures, in the DFT code (28 atoms): 267 s on 16 vCPUs (Intel Xeon)."]}